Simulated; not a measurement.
{"step": "Al(N(CH3)2)F2* → Al(N(CH3)2)F* + F*", "face": "D0₂₃-ZrAl₃(110)", "about": "Part of a network of reactions for the thermal atomic layer deposition of ZrAl3 on itself. The slab was cut from the crystal at rev-vdW-DF2's lattice (a = 4.007, c = 17.296 Å), and is 8.6 Å thick, with its lowest 57% of atoms held and Al outermost. In rev-vdW-DF2 it had the lowest surface energy of 26 endings of 5 low-index faces that aren't polar, each in its smallest cell, at chemical potentials midway between those of the film's equilibria with its two neighbouring solids. In rev-vdW-DF2's tests of this slab with Cl, CO and an adatom, a finer k-mesh than the energies' moved an energy of adsorption by up to 0.03 eV (1.9%), a wider cell (where the site was the same) by 0.01 eV (0.7%), and more held layers by 0.05 eV (3.6%), where the percentages are of those energies' mean size. The film is taken to be this form of the crystal, though it may grow in another, or be amorphous.", "method": "Plane-wave PAW DFT in our DFT code. rev-vdW-DF2 made the structures and vibrations, from starts that learned potentials proposed, and r²SCAN+rVV10, optB88-vdW and RPBE are single points on those structures. optB88-vdW is close kin to rev-vdW-DF2, so their agreement shows little, and RPBE has no dispersion, so it binds large fragments too weakly. A star marks what is adsorbed. Each fragment is alone in its cell on a clean face, where a film that grows is crowded and rough. Energies are electronic, with no zero-point energy unless they say so. The slab is Al66Zr18, with its lowest 48 atoms held, in a cell of 1.47 nm² by 25 Å, with a dipole correction. Its k-mesh is 2×2 shifted for structures and 3×3 shifted for energies, which are extrapolated from a Gaussian smearing of 0.2 eV. Each energy had a search for lower electronic states. rev-vdW-DF2's also tested for a magnet, and the other methods have spin only where it found one. Wavenumbers are with the slab held still, so by the reduced mass the stretch of a bond to one of its atoms is too low, by up to about half where that atom is much the lighter. Reactants and products are each at their lowest found, and apart, from runs that aren't among those timed here. Free molecules and solids were relaxed in rev-vdW-DF2 too, in cells and meshes of their own, and each method has one cutoff for them and the slab. Atoms count as bonded within 1.22 times the sum of their covalent radii plus 0.1 Å, and hollows of different stacking aren't told apart.", "search": "The learned potential PET-MAD began 18 scans and 40 guesses with the bonds half made, and refined the lowest, which it also tried at 24 other places. Another learned potential climbed from 32 copies of the lowest tops. DFT tried 3 of the lowest paths, and a lower one may exist. Moves between sites and conformers are taken to be faster than the step. One calculator jumped between all these structures, which is the likely cause of any warning on its trajectory's energy.", "known_errors": ["Against 15 barriers of small molecules on Ru, Rh, Ir and NiAl, derived from measurements (three are those of functionals that match molecular beams, one of them RPBE), the mean absolute error was 0.41 eV (46% of the mean size) in rev-vdW-DF2, 0.50 (55%) in r²SCAN+rVV10, 0.35 (39%) in optB88-vdW and 0.16 (18%) in RPBE. On average rev-vdW-DF2 put the 7 from the gas 0.56 eV (77%) too low, the 5 splittings on the surface 0.29 eV (31%) too low and the 3 recombinations 0.28 eV (22%) too high. In rev-vdW-DF2, 29 differences between them of over 0.2 eV (0.87 on average) were 58% off, and 86% had the right sign. So rev-vdW-DF2 missed our pass mark (0.2 eV and 25%, with differences under 50% off and 85% right in sign). RPBE met it. Trends between faces are barely tested. No measured case had a halogen, a precursor or a large ligand, or was on Mo or a silicide.", "In all 26 whole reactions that were checked against tabulated enthalpies (of metal halides, carbonyls and RuO₄), all four methods put the way from the gaseous precursor to the film too far uphill, by a mean 1.6 to 1.9 eV a molecule (47% to 57% of the mean size). Their spread doesn't show this error, and how it's shared among the steps is unknown.", "A random 162 steps were searched again on PET-MAD alone, about three times as hard and from another seed. In rev-vdW-DF2 its top was over 0.1 eV lower (about 14% of a typical barrier) in 24, and that much higher in 11. Only 10 of the lower ones were converged saddles that lead to the products, and those were at most 0.5 eV lower.", "As a test of the program alone, VASP made r²SCAN+rVV10 single points on the same structures for 1099 steps of smaller fragments without spin. Its barriers differed from our DFT code's by a mean 0.004 eV (0.6% of their mean size), and by at most 0.03."], "outcome": "The top is a saddle that was converged on DFT's forces, with a negative curvature along its mode. DFT relaxations from its two sides gave the structures before and after it. Those could stop at 0.05 eV/Å, so either may be a shelf and no true minimum.", "top_above_the_reactants_eV": {"rev-vdW-DF2": 0.47, "r²SCAN+rVV10": 0.58, "optB88-vdW": 0.49, "RPBE": 0.41, "range": "0.17 eV, 35% of their mean size (0.11 eV without RPBE)"}, "top_above_the_free_molecule_eV": {"rev-vdW-DF2": -2.2, "r²SCAN+rVV10": -2.34, "optB88-vdW": -2.2, "RPBE": -1.27, "range": "1.07 eV, 53% of their mean size (0.14 eV without RPBE)", "signs": "agree"}, "reaction_energy_eV": {"rev-vdW-DF2": 0.26, "r²SCAN+rVV10": 0.32, "optB88-vdW": 0.3, "RPBE": 0.21, "range": "0.11 eV, 40% of their mean size (0.06 eV without RPBE)", "signs": "agree"}, "rates": {"about": "By transition-state theory, at kT/h over the highest in free energy of the top and the two sides, with no tunnelling, diffusion or count of equivalent paths. Where two fragments meet, a constant is per site, and is to be multiplied by both coverages. The adsorbate's atoms vibrate harmonically on a rigid slab, with imaginary modes and those under 50 cm⁻¹ raised to that, which understates the entropy of what is loosely bound.", "°C": [200, 300, 400], "forward": {"rev-vdW-DF2_zero_point_change_to_the_top_eV": -0.02, "rev-vdW-DF2_prefactor_over_the_top_at_300_°C_per_s": "1.3e+13", "log10_rate_constant_per_s": {"rev-vdW-DF2": [8.3, 9.2, 9.8], "r²SCAN+rVV10": [7.2, 8.2, 9.0], "optB88-vdW": [8.1, 9.0, 9.7], "RPBE": [9.0, 9.7, 10.3], "range": [1.8, 1.5, 1.3], "range_without_RPBE": [1.1, 1.0, 0.8]}}, "backward": {"rev-vdW-DF2_zero_point_change_to_the_top_eV": 0.0, "rev-vdW-DF2_prefactor_over_the_top_at_300_°C_per_s": "4.9e+12", "log10_rate_constant_per_s": {"rev-vdW-DF2": [10.5, 10.9, 11.1], "r²SCAN+rVV10": [10.0, 10.5, 10.8], "optB88-vdW": [10.8, 11.1, 11.4], "RPBE": [10.7, 11.0, 11.3], "range": [0.8, 0.6, 0.6], "range_without_RPBE": [0.8, 0.6, 0.6]}}, "from_the_gas": {"about": "Of an ideal gas that is trapped at every collision, and then either leaves or takes this step, on 15 sites a nm².", "collisions_per_site_and_s_at_10_Pa": [7700.0, 7000.0, 6500.0], "log10_chance_per_collision": {"rev-vdW-DF2": [0.0, 0.0, 0.0], "r²SCAN+rVV10": [0.0, 0.0, 0.0], "optB88-vdW": [0.0, 0.0, 0.0], "RPBE": [0.0, 0.0, 0.0], "range": [0.0, 0.0, 0.0], "range_without_RPBE": [0.0, 0.0, 0.0]}}}, "in_rev-vdW-DF2": {"apart": {"Al(N(CH3)2)F2*": "Al to 4 Al and 1 Zr; N to 1 Al; F to 1 Al", "Al(N(CH3)2)F*": "Al to 4 Al and 1 Zr; N to 1 Al", "F*": "F to 2 Al"}, "along_the_path": {"before": {"eV_against_the_top_on_the_structures_mesh": -0.46, "parting_Al1–F12_Å": 1.86, "bonded": "Al to 4 Al and 1 Zr; N to 1 Al; F to 1 Al"}, "top": {"eV_against_the_top_on_the_structures_mesh": 0.0, "parting_Al1–F12_Å": 3.26, "bonded": "Al to 4 Al and 1 Zr; N to 1 Al; F to 1 Al"}, "after": {"eV_against_the_top_on_the_structures_mesh": -0.21, "parting_Al1–F12_Å": 3.74, "bonded": "Al to 3 Al and 1 Zr; N to 1 Al; F to 2 Al"}}, "at_the_top": {"bonds_to_the_slab_Å": {"Al1–Zr(s)": [2.77], "Al1–Al(s)": [2.82, 2.88, 3.04, 3.16], "N6–Al(s)": [2.01], "F12–Al(s)": [1.74]}, "own_bonds_Å": {"Al1–N6": 1.96, "C2–N6": 1.48, "N6–C7": 1.48, "Al1–F11": 1.68}, "bader_charge_e": -1.46, "bader_charges_e": {"Al1": 1.23, "C2": 0.28, "N6": -1.51, "C7": 0.29, "F11": -0.89, "F12": -0.92}, "work_function_eV": {"clean": 4.21, "with_it": 4.32}, "d_band_centre_of_the_bonded_atoms_when_clean_eV": 1.24, "largest_move_of_a_slab_atom_Å": 0.23, "wavenumbers_cm-1": "77i 62 76 90 111 131 136 181 197 205 239 266 268 342 467 497 505 756 880 1018 1075 1088 1140 1207 1386 1413 1419 1435 1438 1454 2894 2900 2958 2962 2981 3009", "structure_Å": "Al1 0.00 0.00 1.27; C2 -2.36 -1.14 2.52; H3 -3.46 -1.11 2.63; H4 -1.92 -1.20 3.53; H5 -2.09 -2.05 1.97; N6 -1.88 0.07 1.81; C7 -2.22 1.27 2.62; H8 -3.32 1.36 2.73; H9 -1.77 1.20 3.62; H10 -1.85 2.18 2.13; F11 0.90 0.25 2.67; F12 0.15 -3.24 1.62; Zr(s) 0.27 -0.27 -1.47; Al(s) 2.80 -0.73 -0.01; Al(s) 0.83 -2.69 0.12; Al(s) -2.44 0.22 -0.11; Al(s) -0.29 2.36 -0.36"}}, "notes": ["No barrier was sought between the gas and its adsorbed state."], "run_times": ["a search for a fragment's poses with the learned potential PET-MAD (96 atoms): 750 s on 16 vCPUs (Intel Xeon).", "a search for a step's saddles with the learned potential PET-MAD (96 atoms): 823 s on 16 vCPUs (AMD EPYC).", "rev-vdW-DF2 search for a saddle and its ends in our DFT code, with the learned potential PET-MAD choosing the steps (96 atoms): 551 s on 16 vCPUs (AMD EPYC).", "rev-vdW-DF2 relaxation of a slab in our DFT code (84 atoms): 34 s on 16 vCPUs (Intel Xeon).", "rev-vdW-DF2 single point on a slab in our DFT code, with a search for lower electronic states, 3 runs (84 to 96 atoms): 63 to 454 s each on 16 vCPUs (AMD EPYC, Intel Xeon).", "r²SCAN+rVV10 single point on a slab in our DFT code, with a search for lower electronic states, 2 runs (84 to 96 atoms): 99 to 152 s each on 16 vCPUs (AMD EPYC).", "optB88-vdW single point on a slab in our DFT code, with a search for lower electronic states, 2 runs (84 to 96 atoms): 40 to 56 s each on 16 vCPUs (AMD EPYC).", "RPBE single point on a slab in our DFT code, with a search for lower electronic states, 2 runs (84 to 96 atoms): 31 to 38 s each on 16 vCPUs (AMD EPYC, Intel Xeon).", "searches for saddles and their ends with a learned potential, and not DFT (96 atoms): 29 s on one shared H100.", "rev-vdW-DF2 force constants of an adsorbate by finite differences in our DFT code, 2 runs (96 atoms): 712 to 1,229 s each on 16 vCPUs (AMD EPYC, Intel Xeon)."]}